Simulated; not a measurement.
{"formula": "InP", "space_group": "F-43m", "property": "a dopant's or impurity's charge states, levels and formation energy", "of": {"defect": "Te on P's site"}, "series": ["Guests on P's site in InP (F-43m)", "Te on P's site in different crystals"], "results": {"r²SCAN+rVV10": {"method": {"name": "r²SCAN+rVV10 supercell at one k-point, searched from several starting structures in PBEsol, corrected for its size, and set against HSE06's band edges, with the energies of the states that are stable or nearly so from a larger supercell of 128 atoms at four k-points", "program": "VASP 6.6.1 for the supercells and the alignment of the band edges, and our DFT code for the host's permittivities, gap in HSE06 and competing phases, with our own scripts for the search, the relaxations and the size correction", "known_error": "As it's run here, 16 levels of single donors were 0.12 eV from measured ones on average, or 39% of their mean depth. It gave no value for 4 more, which may be the harder ones. The tests of the method as it's run here weren't blind: the calculation, and our rules for which values count, were refined after results on those cases had been seen, though nothing was fitted to them. With earlier builds and no larger supercell, a blind test missed our pass mark on 20 donors, whose depths were 0.15 eV from measured ones on average (75% of the mean depth). Formation energies were checked only for 8 interstitial 3d metals in Si, and were 0.43 eV (16%) from measured ones on average, and mostly too low.", "formation_energies": "They are VASP's, all lowered by 0.01 eV, which is our DFT code's difference from it on single points at a charge of +1, each with its own elements. That is because VASP's PAW files here are lighter."}, "values": {"host_band_gap_in_HSE06_eV": 1.42, "stable_charges": [1, 0], "transition_levels": [{"charges": "+1/0", "rests_on": "a hydrogen-like model with r²SCAN's band mass", "above_valence_band_eV": 1.41, "below_conduction_band_eV": 0.01, "kind": "shallow donor"}], "formation_energy_with_fermi_level_at_valence_band_top_eV": {"+1": -0.59, "0": 0.82}, "formation_energy_with_fermi_level_in_mid_gap_eV": 0.12, "growth_for_these_energies": {"favours_the_defect": "most", "chemical_potentials_from_elements_at_0_K_eV": {"Te": -0.88, "P": -0.71}, "in_equilibrium_with": ["solid InTe (structure by analogy)"]}}, "bader_charges": {"method": "Bader's partition of r²SCAN+rVV10's density in our DFT code, on VASP's structures and spins, in units of e. They are usually much smaller than formal charges.", "by_the_cell's_charge": {"+1": {"guest": -0.65, "atom_that_it_replaces": -0.97, "nearest_neighbours": [{"element": "In", "count": 4, "mean_charge": 0.95, "in_the_perfect_crystal": 0.97}]}}}, "second_code": {"method": "Our DFT code repeated the stable states in r²SCAN+rVV10 as single points on VASP's structures and spins, with its own PAW files and its own energies of the elements. It then searched each for a lower electronic state, with the spin free and the atoms held. The structures, the band edges, any change in a larger supercell and any hydrogen-like estimate are taken from the first calculation, so those aren't checked.", "formation_energy_from_the_elements_in_mid_gap": {"VASP_eV": -0.05, "dft_eV": -0.05}, "search_by_charge": {"+1": "It found no state more than 0.05 eV lower."}}}, "HSE06": {"method": {"name": "HSE06 supercell at one k-point, with the atoms relaxed from where r²SCAN+rVV10 left them after a search in PBEsol, and corrected for its size, with r²SCAN+rVV10's changes of energy in a larger supercell of 128 atoms at four k-points", "program": "Our DFT code, after the semilocal runs in VASP 6.6.1, with our own scripts for the search, the relaxations and the size correction", "known_error": "As it's run here, 19 levels of single donors were 0.10 eV from measured ones on average, or 32% of their mean depth. It gave no value for 1 more, which may be the harder ones. The tests of the method as it's run here weren't blind: the calculation, and our rules for which values count, were refined after results on those cases had been seen, though nothing was fitted to them. With an earlier build of VASP, no larger supercell and the atoms held, a blind test missed our pass mark on 20 donors, whose depths were 0.13 eV from measured ones on average (59% of the mean depth)."}, "values": {"host_band_gap_eV": 1.42, "stable_charges": [1, 0], "transition_levels": [{"charges": "+1/0", "rests_on": "a hydrogen-like model with r²SCAN's band mass", "above_valence_band_eV": 1.42, "below_conduction_band_eV": 0.0, "kind": "shallow donor"}]}}, "DD-RSH-CAM": {"method": {"name": "DD-RSH-CAM supercell at one k-point, with the atoms relaxed from where r²SCAN+rVV10 left them after a search in PBEsol, and corrected for its size, with r²SCAN+rVV10's changes of energy in a larger supercell of 128 atoms at four k-points", "program": "Our DFT code, after the semilocal runs in VASP 6.6.1, with our own scripts for the search, the relaxations and the size correction", "known_error": "As it's run here, 20 levels of single donors were 0.15 eV from measured ones on average, or 50% of their mean depth, and mostly too deep. The tests of the method as it's run here weren't blind: the calculation, and our rules for which values count, were refined after results on those cases had been seen, though nothing was fitted to them. With an earlier build of VASP, no larger supercell and the atoms held, a blind test missed our pass mark on 17 donors, whose depths were 0.19 eV from measured ones on average (79% of the mean depth)."}, "values": {"host_band_gap_eV": 1.45, "stable_charges": [1, 0], "transition_levels": [{"charges": "+1/0", "rests_on": "a hydrogen-like model with r²SCAN's band mass", "above_valence_band_eV": 1.45, "below_conduction_band_eV": 0.0, "kind": "shallow donor"}]}}}, "agreement": "The functionals r²SCAN+rVV10, HSE06 and DD-RSH-CAM agree that this defect can turn positive (a donor level), and that it is stable at a charge of +1 and 0. A level counts here however deep it is, and needn't dope the crystal. The one level that can be compared is (+1/0): r²SCAN+rVV10, HSE06 and DD-RSH-CAM make it shallow by the same hydrogen-like model, and differ by 1% of the gap. These results aren't independent: the hybrids start from r²SCAN+rVV10's structures and spins, or from each other's, and try no other charge, and r²SCAN+rVV10 takes HSE06's band edges.", "formation_energy_from_the_elements_in_mid_gap": {"about": "The guest comes from its element at 0 K, and any atom that it replaces returns to its own, so no compound limits their chemical potentials. The Fermi level is in the middle of HSE06's gap, and each method has its own lowest charge there. The elements have r²SCAN's structures and magnetic orders in each method, but for weak moments and moves worth under 0.05 eV, and any change that r²SCAN found in a larger supercell is added in each. Unless it's noted otherwise, the r²SCAN and rev-vdW-DF2 values are VASP's, shifted by our DFT code's difference from it on single points in r²SCAN. The HSE06 value comes from the same code and supercells as its levels, with no dispersion forces. The rev-vdW-DF2 value comes from single points in VASP on r²SCAN's structures and spins, at each charge within 0.5 eV of the lowest in r²SCAN. HSE06's and rev-vdW-DF2's formation energies haven't been checked against measurements.", "r²SCAN+rVV10": {"program": "VASP, shifted towards our DFT code", "charge": 1, "energy_eV": -0.05}, "HSE06": {"program": "our DFT code", "charge": 1, "energy_eV": -0.08, "by_charge_with_fermi_level_at_valence_band_top_eV": {"+1": -0.79}}, "rev-vdW-DF2": {"program": "VASP, shifted towards our DFT code", "charge": 1, "energy_eV": 0.13}, "agreement": {"on_the_sign": "too near zero to tell", "spread_eV": 0.21}}, "explaining_quantities": {"about": "These are for the first supercell, and the charges that came out stable, except those whose energy is only an estimate. Each functional relaxes from the last one's structure, and stops once it's predicted to gain under 8 meV more (16 in r²SCAN, after its first step), so distances may be a few hundredths of an Å off its own minimum, or still the last one's. One k-point can split bonds that should be equal, by as much as 6% for a soft centre in a narrow gap, and so a splitting of that size doesn't show a real distortion. A guest's move off its site may be false too. Orbitals are Kohn–Sham ones at the supercell's one k-point, which misses the band edges, and count from that functional's own valence-band top with no correction for the cell's charge, so they aren't transition levels. The nearest atoms needn't all be bonded.", "host_band_edges_on_r²SCAN+rVV10's_structure_with_the_mean_potentials_aligned": {"r²SCAN+rVV10": {"valence_band_top_eV": 0.0, "conduction_band_bottom_eV": 1.06}, "HSE06": {"valence_band_top_eV": -0.24, "conduction_band_bottom_eV": 1.18}}, "host_static_permittivity_in_r²SCAN_principal_values": [12.5, 12.5, 12.5], "r²SCAN+rVV10": {"moments_and_shares": "within VASP's atomic spheres", "nearest_atoms_of_the_replaced_atom_Å": {"In": [2.55, 2.55, 2.55, 2.55]}, "by_charge": {"+1": {"no_atom_moved_in_this_functional": true, "nearest_atoms_Å": {"In": [2.81, 2.81, 2.82, 2.82]}, "guest_off_its_site_Å": 0.01, "largest_move_of_a_host_atom_Å": 0.27, "the_cell's_moment_μB": 0, "highest_filled_orbital": {"eV": -0.15, "percent_on_the_guest": 3}, "lowest_empty_orbital": {"eV": 2.08, "percent_on_the_guest": 0}}}}, "HSE06": {"moments_and_shares": "Hirshfeld's and Voronoi's, in our DFT code", "nearest_atoms_of_the_replaced_atom_Å": {"In": [2.55, 2.55, 2.55, 2.55]}, "by_charge": {"+1": {"nearest_atoms_Å": {"In": [2.81, 2.82, 2.83, 2.83]}, "guest_off_its_site_Å": 0.01, "largest_move_of_a_host_atom_Å": 0.28, "the_cell's_moment_μB": 0, "highest_filled_orbital": {"eV": -0.2, "percent_on_the_guest": 2}, "lowest_empty_orbital": {"eV": 2.52, "percent_on_the_guest": 0}}}}, "DD-RSH-CAM": {"moments_and_shares": "Hirshfeld's and Voronoi's, in our DFT code", "nearest_atoms_of_the_replaced_atom_Å": {"In": [2.55, 2.55, 2.55, 2.55]}, "by_charge": {"+1": {"no_atom_moved_in_this_functional": true, "nearest_atoms_Å": {"In": [2.81, 2.81, 2.82, 2.82]}, "guest_off_its_site_Å": 0.01, "largest_move_of_a_host_atom_Å": 0.27, "the_cell's_moment_μB": 0, "highest_filled_orbital": {"eV": -0.2, "percent_on_the_guest": 2}, "lowest_empty_orbital": {"eV": 2.6, "percent_on_the_guest": 0}}}}}, "structure": {"host": {"relaxed_in": "r²SCAN+rVV10", "relaxed_by": "our DFT code", "cell": {"a": 5.886}, "sites": [["In", "4a", 0, 0, 0], ["P", "4c", 0.25, 0.25, 0.25]], "starting_structure": "a measured one from the Crystallography Open Database"}, "defect_in_r²SCAN+rVV10": {"supercell_vectors_Å": [[-8.829, 0.0, 8.829], [0.0, 8.829, 8.829], [-8.829, 8.829, 0.0]], "the_16_nearest_atoms_from_the_guest_by_charge_Å": {"+1": [["In", 1.63, -1.61, 1.63], ["In", -1.63, -1.6, -1.64], ["In", -1.61, 1.65, 1.63], ["In", 1.62, 1.65, -1.62], ["P", -2.96, -2.95, 0.02], ["P", 0.03, -2.95, -2.97], ["P", -2.96, -0.01, 2.96], ["P", 2.96, -0.01, -2.96], ["P", -0.02, -2.96, 2.97], ["P", 2.97, -2.96, -0.01], ["P", -2.97, 0.05, -2.97], ["P", -2.96, 2.98, -0.03], ["P", 2.97, 0.04, 2.97], ["P", -0.03, 2.98, -2.97], ["P", 0.04, 2.98, 2.97], ["P", 2.97, 2.98, 0.04]]}}}, "notes": {"on all the methods": ["Charges from +1 to −1 were calculated, in a supercell of 54 atoms whose images lie 12.5 Å apart. There, at one mean-value k-point, away from Γ, VASP relaxed 17 defect structures with PBEsol, and then, with r²SCAN+rVV10, the best at each charge that the defect held. A relaxation stops, often at its first step in the second functional, once it is predicted to gain under 4 meV more in the first or 8 meV in the second (16 after its first step), and that gain is counted. One that runs out of steps may have up to 50 meV left. The size correction (after Kumagai and Oba) uses a static permittivity of 12.5. Of the structures in PBEsol, 4 began from random distortions, at a charge of +1. Where PBEsol left other forms near the best there, the lowest few were relaxed in r²SCAN+rVV10 too. Last, one in PBEsol began from the best structure of a nearby charge. That stage found no clearly lower state that is counted.", "At a charge of +1, it has 4 In at 2.82 Å, where P had 4 In at 2.55 Å.", "Only the nearest neighbours are listed, so longer bonds may be left out.", "Every value leaves out spin–orbit coupling, which in r²SCAN+rVV10 narrows the host's gap by 0.03 eV (3%).", "The host was relaxed with its symmetry kept. On a coarser k-mesh that both codes took, VASP's gap with the supercell's PAW files differs from our DFT code's in HSE06 by −0.004 eV (−0.2%), and in DD-RSH-CAM by −0.016 eV (−1.1%).", "DD-RSH-CAM's share of exact exchange comes from the electronic permittivity in r²SCAN, and wasn't made self-consistent. Fitted to the screening in the random-phase approximation on r²SCAN's bands, its inverse range is 1.20 Å⁻¹.", "The search can still miss a lower structure. In 91 settled defects of a random sample, twelve further random starting structures at each charge that they held lowered the least energy at some Fermi level by over 0.1 eV in 11, in r²SCAN's first supercell. The median of those falls was 0.4 eV (17% of the gap), and the largest 1.9 eV. Counting unstable charges too, 27 of 424 states fell by over 0.1 eV. This record's values include no such further random structures.", "To scale any error here, 0.1 eV is 7.1% of this crystal's gap in HSE06. The tests and other runs of ours that the methods' notes cite mostly used earlier builds of the programs."], "on r²SCAN+rVV10": ["Aligned by the mean electrostatic potential, HSE06's valence-band top lies 0.24 eV below r²SCAN+rVV10's, and its conduction-band bottom 0.12 eV above r²SCAN+rVV10's, whose gap is 1.06 eV with the supercell's settings. Unless it is said below, a deep level stays put while those edges move, so its depth changes by that edge's shift.", "With r²SCAN+rVV10, VASP also relaxed the states that are stable or nearly so in a larger supercell, of 128 atoms whose images lie 16.6 Å apart, and corrected them likewise. That changed their energies by −0.04 eV at +1. In that cell they and the perfect crystal were last relaxed with four k-points in place of one, which by itself changed their energies by up to 0.01 eV. The results include those changes, while the structures are the first cell's. Any other charge takes the change of the nearest one that was repeated. Counting from the valence-band top, the first cell alone gave (+1/0) shallow, under 0.01 eV from the conduction-band bottom by a hydrogen-like model.", "The level (+1/0) is shallow: no deeper state of its electron was found by a search that began in PBEsol, and a hydrogen-like model with a calculated band mass of 0.097 free-electron masses binds it by under 0.01 eV.", "With the Fermi level at the valence-band top, the formation energy is 3.60 eV at a charge of −1. By these runs that charge is never stable, and in a larger cell the defect may not keep it.", "With the Fermi level less than 0.59 eV above the valence-band top its energy is below zero, so it would form until it had pushed the Fermi level back.", "The chemical potentials rest on energies at 0 K in r²SCAN+rVV10, by our DFT code, of the elements, the host and any competing phases, each relaxed within its symmetry and searched for lower magnetic states in small cells. Those phases were picked from lists of known and predicted crystals by earlier calculations and learned potentials' estimates, so one may have been missed. Unmeasured cells that seem to be only the host with a little of the guest weren't counted.", "The formation energy depends only on the difference between the two chemical potentials, and other pairs may give the same."], "on HSE06": ["Our DFT code then relaxed the perfect cell and four of the defect's structures in HSE06, on the same lattice but without dispersion forces. The perfect cell's atoms hardly moved. The valence-band top is the perfect cell's highest level, moved by HSE06's step from its k-point to the true top, and the gap of 1.4 eV is HSE06's by our DFT code.", "At each structure's end our DFT code searched for a lower electronic state, with the net spin free. The atoms were held in that search, so it can miss a state that is lower only once they have moved. For the states that count it found none more than 0.03 eV lower.", "With r²SCAN+rVV10, VASP also relaxed the states that are stable or nearly so in a larger supercell, of 128 atoms whose images lie 16.6 Å apart, and corrected them likewise. That changed their energies by −0.04 eV at +1. In that cell they and the perfect crystal were last relaxed with four k-points in place of one, which by itself changed their energies by up to 0.01 eV. HSE06 wasn't run in that cell, and its energies at those charges are given the same changes. Any other charge takes the change of the nearest one that was repeated.", "As the Fermi level rises through the gap, the defect's charge goes from +1 to 0. (+1/0) is shallow: no deeper state of its electron was found, and a hydrogen-like model with a calculated band mass of 0.097 free-electron masses binds it by under 0.01 eV. No negative state was found to be stable in the gap.", "Counting from the valence-band top, the study from r²SCAN+rVV10's energies, in the same gap, has (+1/0) shallow, under 0.01 eV from the conduction-band bottom by a hydrogen-like model.", "The defect's own relaxation in HSE06 gained 0.00 eV at +1, 0.00 eV at 0 and 0.02 eV at −1.", "A shallow level's depth isn't the hybrid's own, since the model takes the mass and permittivity that the study in r²SCAN used."], "on DD-RSH-CAM": ["Our DFT code then relaxed the perfect cell and four of the defect's structures in DD-RSH-CAM, on the same lattice but without dispersion forces. The perfect cell's atoms hardly moved. The valence-band top is the perfect cell's highest level, moved by DD-RSH-CAM's step from its k-point to the true top, and the gap of 1.5 eV is DD-RSH-CAM's by our DFT code. DD-RSH-CAM's share of exact exchange falls from 100% at short range to 10% at long range, which is the inverse of the crystal's electronic permittivity, and is half way between at 0.4 Å.", "At each structure's end our DFT code searched for a lower electronic state, with the net spin free. The atoms were held in that search, so it can miss a state that is lower only once they have moved. For the states that count it found none more than 0.03 eV lower.", "With r²SCAN+rVV10, VASP also relaxed the states that are stable or nearly so in a larger supercell, of 128 atoms whose images lie 16.6 Å apart, and corrected them likewise. That changed their energies by −0.04 eV at +1. In that cell they and the perfect crystal were last relaxed with four k-points in place of one, which by itself changed their energies by up to 0.01 eV. DD-RSH-CAM wasn't run in that cell, and its energies at those charges are given the same changes. Any other charge takes the change of the nearest one that was repeated.", "As the Fermi level rises through the gap, the defect's charge goes from +1 to 0. (+1/0) is shallow: no deeper state of its electron was found, and a hydrogen-like model with a calculated band mass of 0.097 free-electron masses binds it by under 0.01 eV. No negative state was found to be stable in the gap.", "Counting from the valence-band top, the study from r²SCAN+rVV10's energies, in HSE06's gap of 1.4 eV, has (+1/0) shallow, under 0.01 eV from the conduction-band bottom by a hydrogen-like model.", "The defect's own relaxation in DD-RSH-CAM gained 0.00 eV at +1, 0.01 eV at 0 and 0.02 eV at −1.", "A shallow level's depth isn't the hybrid's own, since the model takes the mass and permittivity that the study in r²SCAN used."]}, "run_times": ["HSE06 single point, with a search for lower states, in our DFT code (54 atoms): 141 s on 8 vCPUs (AMD EPYC).", "HSE06 relaxation, with a search for lower states, in our DFT code (54 atoms): 51 s on 8 vCPUs (AMD EPYC).", "HSE06 band edges of the host in our DFT code (2 atoms): 5 s on 16 vCPUs (AMD EPYC).", "HSE06 relaxation, with a search for lower states, in our DFT code, 4 runs (54 atoms): 12 to 23 s each on one H200.", "DD-RSH-CAM single point, with a search for lower states, in our DFT code (54 atoms): 185 s on 8 vCPUs (AMD EPYC).", "DD-RSH-CAM relaxation, with a search for lower states, in our DFT code (54 atoms): 76 s on 8 vCPUs (AMD EPYC).", "DD-RSH-CAM band edges of the host in our DFT code (2 atoms): 6 s on 16 vCPUs (AMD EPYC).", "DD-RSH-CAM relaxation, with a search for lower states, in our DFT code, 4 runs (54 atoms): 16 to 27 s each on one H200.", "HSE06 single point of a reference in our DFT code, 2 runs (3 to 4 atoms): 9 to 22 s each on 8 vCPUs (AMD EPYC).", "r²SCAN+rVV10 single point, with a search for lower states, in our DFT code, 2 runs (54 atoms): 41 to 101 s each on 8 vCPUs (AMD EPYC, Intel Xeon).", "r²SCAN+rVV10 single point of a reference in our DFT code, 2 runs (3 to 4 atoms): 5 to 9 s each on 8 vCPUs (AMD EPYC, Intel Xeon)."]}